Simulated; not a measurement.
{"formula": "CaY2Se4", "space_group": "Cmcm", "property": "relaxed structure and formation energy", "method": {"name": "r²SCAN+rVV10", "program": "dft"}, "notes": ["A learned potential took the relaxation's first steps, and DFT finished it. No distortion of lower symmetry was looked for, except any that an order of spins or orbitals brings, so the crystal may be unstable against one.", "The hull is built from a list of measured and predicted phases of these elements, in the same method. Most of those were relaxed by a learned potential and then loosely by DFT, which in a few left the potential's cell as it was.", "In our tests the cohesive energies of 22 transition metals missed by 0.4 eV per atom on average, and a compound carries its elements' errors in proportion.", "A label such as Se1 counts that element's sites, in the structure's order.", "The formation energy is relative to fcc Ca, hcp Y (ferromagnetic in r²SCAN+rVV10, unlike the real metal; the moments lower that metal by about 40 meV per Y atom) and trigonal Se.", "The gap in r²SCAN+rVV10 is typically 20 to 30% too narrow, by our tests."], "structure": {"cell": {"a": 4.039, "b": 13.341, "c": 13.838}, "sites": [["Ca", "4c", 0, 0.1137, 0.25], ["Y", "8f", 0, 0.3657, 0.0709], ["Se", "4a", 0, 0, 0], ["Se", "4c", 0, 0.4595, 0.25], ["Se", "8f", 0, 0.2743, 0.619]], "relaxed_in": "r²SCAN+rVV10", "before_relaxation": {"source": "a calculated one from the Alexandria database", "space_group": "Cmcm", "cell": {"a": 4.07, "b": 13.447, "c": 13.988}, "sites": [["Ca", "4c", 0, 0.1133, 0.25], ["Y", "8f", 0, 0.3657, 0.0708], ["Se", "4a", 0, 0, 0], ["Se", "4c", 0, 0.4594, 0.25], ["Se", "8f", 0, 0.274, 0.6187]]}}, "values": {"formation_energy_eV_per_atom": -2.22, "energy_above_hull_meV_per_atom": 16, "cohesive_energy_eV_per_atom": 5.32, "band_gap_eV": 1.3, "gap_is_direct": false, "least_direct_gap_eV": 1.68, "density_g_per_cm3": 4.75, "volume_Å3_per_atom": 26.63, "magnetic_order": "none", "dimensions_of_bonding": 3, "is_polar": false, "nearest_neighbours_Å": {"Y–Se": 2.78, "Ca–Se": 2.88}, "neighbours": {"Ca": "8 Se (2 at 2.88, 4 at 3.10 and 2 at 3.78 Å)", "Y": "6 Se at 2.78 to 2.90 Å [YSe₆ octahedron, angles 86 to 95°]", "Se1": "4 Y at 2.87 Å and 2 Ca at 3.78 Å", "Se2": "2 Y at 2.78 Å and 2 Ca at 2.88 Å", "Se3": "3 Y (2 at 2.83 and 1 at 2.90 Å) and 2 Ca at 3.10 Å"}, "lowest_mixture_of_other_formulas": [{"formula": "Y2Se3", "space_group": "Fddd", "share_of_atoms": 0.714, "formation_energy_eV_per_atom": -2.192, "structure_is_from": "the Materials Project"}, {"formula": "CaSe", "space_group": "Fm-3m", "share_of_atoms": 0.286, "formation_energy_eV_per_atom": -2.337, "structure_is_from": "the Materials Project"}], "energy_above_that_mixture_meV_per_atom": 13}, "measured": ["Measured on CaY2Se4 (Yb3Se4 type): density 4.47 g/cm³ (X-ray)."], "notes_on_the_results": {"notes": ["Through its 8 Se, Ca shares faces with 2 Ca, edges with 10 Y, and corners with 2 Ca and 4 Y. Through its 6 Se, Y shares edges with 5 Ca and 5 Y, and corners with 2 Ca and 3 Y (Y–Se–Y 126 to 180°).", "The crystal lies 16 meV per atom above another structure of this formula, one built by analogy with a form of CaY₂S₄, in space group Pnma. That structure has a formation energy of −2.236 eV per atom and 26.6 Å³ per atom, and is listed with 28 atoms in its primitive cell. On its own mesh of k-points, that structure's gap is 1.5 eV in r²SCAN+rVV10.", "No moments survive from a start with parallel spins.", "The band gap is indirect, from Γ to the zone-boundary point k = (0, 1, 0). The least direct gap lies at a point near k = (0, 0.67, 0). Here k is in the reciprocal axes of the conventional cell."], "on_the_method": {"known_error": "On compounds with a large volume per atom in our tests, it missed measured formation enthalpies by 0.06 eV per atom and volumes by 1.7% on average. Its competing phases and elements may have used any of our builds. Put on one zero, their energies agreed within 0.13 meV per atom in nine of ten, but about one magnetic run in fifty ended in another state."}}, "run_times": {"relaxation_and_ground_state": ["The learned potential PET-MAD, first guess at the structure, which DFT may not use (14 atoms): 13 s on 4 vCPUs (AMD EPYC).", "r²SCAN+rVV10 single point, 2 runs (14 atoms): 21 s (96 k-points) and 22 s (24 k-points, spin-polarised) on 4 vCPUs (AMD EPYC).", "r²SCAN+rVV10 relaxation (14 atoms, 24 k-points, 5 steps): 24 s on 4 vCPUs (AMD EPYC).", "r²SCAN+rVV10 single point with band energies (14 atoms, 24 k-points, bands at 60 k-points): 12 s on 16 vCPUs (AMD EPYC).", "r²SCAN+rVV10 single point with band energies (14 atoms, 24 k-points, bands at 20 k-points): 19 s on 4 vCPUs (AMD EPYC).", "Together these used 9.8 vCPU-minutes."]}}